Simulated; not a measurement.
{"formula": "VAu8", "space_group": "I4/mmm", "property": "Mössbauer parameters", "of": {"nucleus": "197Au"}, "method": {"name": "r²SCAN", "program": "dft", "known_error": "Those of linear gold(I) were 11 to 38% too small, and those of square-planar gold(III) up to 1.9 mm/s off, most of all where the measured one is near zero. These runs use the DFT code's usual PAW data, as the ground state did."}, "notes": ["The hyperfine field rests on the calculated magnetic order, leaves out its orbital and dipolar parts, which can be as large, and isn't given as a value. It has hardly been tested at this nucleus, and may be several times off.", "Spin–orbit coupling is left out, which can move the gradients at and beside Au. In our tests it moved some heavy elements' by next to nothing, and Bi's in Bi₂Se₃ by over half.", "The gradients are those of the magnetic state, whose order, uneven filling of the orbitals or slight distortion can give a site a gradient or an asymmetry that the structure's symmetry forbids.", "A range runs over a site's atoms, which the magnetic state makes differ.", "The remaining notes are on the crystal's structure and ground state.", "r²SCAN can give a metal moments that are too large, or that the real one lacks, and can choose the wrong order."], "caution": "The crystal's structure or ground state is in some doubt; see the notes after the results.", "values": {"sites": {"Au1": {"isomer_shift_mm_per_s": null, "quadrupole_splitting_mm_per_s": -0.66, "Vzz_1e21_V_per_m2": -5.91, "asymmetry": 0.59, "Vzz_axis": "at right angles to c", "contact_hyperfine_field_T": null}, "Au2": {"isomer_shift_mm_per_s": null, "quadrupole_splitting_mm_per_s": {"from": -0.25, "to": 0.38}, "Vzz_1e21_V_per_m2": {"from": -2.15, "to": 3.56}, "asymmetry": {"from": 0.29, "to": 0.76}, "contact_hyperfine_field_T": null}}}, "structure": {"cell": {"a": 8.854, "c": 3.989}, "sites": [["V", "2a", 0, 0, 0], ["Au", "8h", 0.3377, 0.3377, 0], ["Au", "8i", 0.33, 0, 0]], "relaxed_in": "r²SCAN", "starting_structure": "a calculated one, made by putting other elements into a structure from the Materials Project or the Crystallography Open Database and relaxing it with the learned potential PET-OMat"}, "ground_state": {"method": "r²SCAN", "program": "dft", "energy_above_hull_meV_per_atom": 40, "magnetic_order": "antiferromagnetic", "kind_of_order_is_decided_in_this_method": false}, "notes_on_the_results": {"notes": ["The parameters are for atoms at rest. Velocities are for the γ ray of 77.3 keV. The splitting has the sign of eQVzz, for the ground level's tabulated quadrupole moment Q of +547 mb (Stone, IAEA, INDC(NDS)-0833, 2021). A site's number counts its element's sites in the structure's order.", "At Au1 the isomer shift comes out as +0.47 mm/s.", "At Au1 the calculation gives a contact hyperfine field of size 21.2 T.", "At Au2 the isomer shift comes out as −0.12 to −0.04 mm/s.", "At Au2 the calculation gives a contact hyperfine field of size 13.0 to 17.3 T.", "By Löwdin's projections in the DFT code, Au1's d orbitals hold 9.74 electrons, and dxy + dx²−y² − (dxz + dyz)/2 − dz² is −0.01, with z along the axis of Vzz; Au2's d orbitals hold 9.76 electrons, and dxy + dx²−y² − (dxz + dyz)/2 − dz² is +0.02, with z along the axis of Vzz. These counts move charge from anions to cations, so they compare only between sites with like neighbours, and to about 0.03 electron. A positive imbalance makes Vzz more positive, but uneven p orbitals, which aren't counted, often outweigh it.", "The isomer shift is against a source in Pt, from the density at the nucleus by a straight line that is fitted to the measured shifts of 12 sites. It misses those by nearly a fifth of their range, so the shift isn't given as a value.", "The remaining notes are on the crystal's structure and ground state.", "The magnetic order is undecided, since the lowest states are too close to rank with confidence."]}, "run_times": {"this_property": ["r²SCAN single point with electric field gradients (18 atoms, 700 k-points, spin-polarised): 15 min on 16 vCPUs (Intel Xeon).", "r²SCAN single point with electric field gradients on a coarser k-mesh as a check (18 atoms, 320 k-points, spin-polarised): 66 s on 16 vCPUs (Intel Xeon).", "r²SCAN single point (18 atoms, 320 k-points, spin-polarised): 2.7 min on 16 vCPUs (AMD EPYC).", "Together these used 4.9 vCPU-hours."]}}